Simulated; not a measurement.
{"formula": "SrSn5Se6", "space_group": "C2/m", "property": "Mössbauer parameters", "of": {"nucleus": "119Sn"}, "method": {"name": "r²SCAN+rVV10", "program": "dft", "known_error": "In our tests its isomer shifts missed 27 measured ones by 0.12 mm/s on average, and its splittings were typically a quarter off, and too large for tin(II)."}, "notes": ["The parameters are for atoms at rest. Velocities are for the γ ray of 23.87 keV. The splitting has the sign of eQVzz, for the excited level's tabulated quadrupole moment Q of −132 mb (Stone, IAEA, INDC(NDS)-0833, 2021). A site's number counts its element's sites in the structure's order.", "The isomer shift is against CaSnO₃ or SnO₂, from the density at the nucleus by a straight line that is fitted to the measured shifts of 27 sites. How well it ranks similar crystals hasn't been tested.", "Spin–orbit coupling is left out, which can move the gradients at and beside Sn. In our tests it moved some heavy elements' by next to nothing, and Bi's in Bi₂Se₃ by over half."], "caution": "The crystal's structure or ground state is in some doubt; see the notes after the results.", "values": {"sites": {"Sn1": {"isomer_shift_mm_per_s": 3.82, "quadrupole_splitting_mm_per_s": -0.22, "Vzz_1e21_V_per_m2": 2.56, "asymmetry": 0.3, "Vzz_axis": "towards a neighbouring Se"}, "Sn2": {"isomer_shift_mm_per_s": 3.72, "quadrupole_splitting_mm_per_s": 0.03, "Vzz_1e21_V_per_m2": -0.35, "asymmetry": 0.61, "Vzz_axis": "at 53° to its shortest bond (to Se)"}, "Sn3": {"isomer_shift_mm_per_s": 3.82, "quadrupole_splitting_mm_per_s": 0.12, "Vzz_1e21_V_per_m2": -1.51, "asymmetry": 0.05, "Vzz_axis": "towards a neighbouring Se"}}, "mean_isomer_shift_mm_per_s": 3.78}, "structure": {"cell": {"a": 7.409, "b": 12.823, "c": 7.404, "beta": 109.45}, "sites": [["Sr", "2a", 0, 0, 0], ["Sn", "2d", 0, 0.5, 0.5], ["Sn", "4g", 0, 0.3336, 0], ["Sn", "4h", 0, 0.1654, 0.5], ["Se", "4i", 0.2559, 0, 0.7498], ["Se", "8j", 0.2463, 0.3305, 0.7471]], "relaxed_in": "r²SCAN+rVV10", "starting_structure": "a calculated one from the Alexandria database"}, "ground_state": {"method": "r²SCAN+rVV10", "program": "dft", "energy_above_hull_meV_per_atom": 57, "magnetic_order": "none"}, "notes_on_the_results": {"notes": ["By Löwdin's projections, Sn1's valence shell holds 1.90 s and 1.69 p electrons, of which the p orbital along the axis of Vzz holds 0.54 electrons, and the two across it 0.57 each on average; Sn2's valence shell holds 1.88 s and 1.73 p electrons, of which the p orbital along the axis of Vzz holds 0.58 electrons, and the two across it 0.57 each on average; Sn3's valence shell holds 1.90 s and 1.69 p electrons, of which the p orbital along the axis of Vzz holds 0.58 electrons, and the two across it 0.56 each on average. These counts move charge from anions to cations, so they compare only between sites with like neighbours, and to about 0.03 electron. In our tests an imbalance of under 0.2 electron followed the gradient poorly. In a few test crystals an s electron was worth about +3.6 mm/s of shift, and a p electron −0.4.", "The remaining notes are on the crystal's structure and ground state.", "In r²SCAN+rVV10, a gap as narrow as this crystal's is often half the real one, or less."]}, "run_times": {"this_property": ["r²SCAN+rVV10 single point with electric field gradients (12 atoms, 5×5×5 k-mesh): 9 s on 16 vCPUs (AMD EPYC).", "r²SCAN+rVV10 single point (12 atoms, 5×5×5 k-mesh): 17 s on 16 vCPUs (AMD EPYC).", "Together these used 6.9 vCPU-minutes."]}}